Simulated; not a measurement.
{"property": "the formation energy and dipole of a step, from a vicinal face", "crystal": "bcc Mo", "terrace": "(110)", "step": "the step along [1-11]", "vicinal_face": "(5 4 -1)", "PBEsol_sizes_ang": {"terraces' width": 11.49, "step's period": 2.71, "step's height": 2.21}, "series": ["The step along [1-11] on Mo(110), by the terraces' width", "The step along [1-11] between (110) terraces, on the (5 4 -1) faces of bcc crystals, by the crystal"], "method": "Plane-wave PAW DFT in VASP 6.6.1, in r²SCAN+rVV10, PBEsol, RPBE and LDA, with the dataset Mo_pv (made for PBE), a cutoff of 400 eV and 0.3 eV of first-order Methfessel–Paxton smearing, from which the energies are extrapolated to none. In rVV10, b is 11.95. PBEsol relaxed the atoms, keeping their symmetry, until no force passed 0.004 eV/Å, with rough real-space projectors and 24 k-points in the whole zone. Each method's energy is a single point on that structure, stretched to the method's own bulk lattice, on 120 k-points in PBEsol and as dense a mesh in the others. Each slab's energy includes a small correction for the truncation of its Ewald sum. The runs have no spin. There is no spin–orbit, zero-point or thermal term. No reconstruction was tried, though some real faces and edges have one.", "definitions": "A vicinal face is a regular staircase of terraces and steps, each one layer high. The step's energy is the face's energy less that of its terraces, for each period or length of step, so it includes the steps' interaction at this spacing. The terraces' part is read from a straight line through the energies of relaxed flat slabs of 4 to 12 layers, whose single points have 1525 k-points, at as many Mo atoms for the area projected on the terrace. That fit, and the mean that gives the terrace's work function, weight the thicker slabs more. The dipole is the fall in the work function from the flat terrace's, times the face's area for each period of step and the vacuum's permittivity, and is positive with its positive end outward. Each slab was cut from the bulk crystal with a centre of inversion, so that its two faces are alike, and no atom is held. Lengths are in Å, and atoms are listed from the outermost in. Neighbours are those within 3.25 Å as cut. An atom's move and the mean change in its distances to them are from the slab as cut. Its d centre is the mean energy of its filled d states, relative to the Fermi level.", "known_errors": "This method missed our check against 13 measured step energies, some of which are free energies at high temperature. r²SCAN+rVV10's median error was 17% (PBEsol 11%, LDA 14%, RPBE 41%), within our mark of 20%, but only 61% of clearly different pairs came in the right order, where we asked for 80%. Its eight values on Cu, Ag, Pt and Pb were all within 20%, and two on TiN(100) within 31%. On Nb(110) it was five times the measured value, whose surface probably held oxygen. Its dipoles were 28% under the measured one on Cu(111), and 76% under on Pt(111). In PBEsol tests, steps' energies on Cu(111), Cu(100), Ru(0001), Mo(110) and Ir(111) stayed within ±1.5% in slabs 16 to 24 Å thick. Al's were up to 17% higher at 18 Å than at 24 Å with a denser k-mesh and wider smearing, and their dipoles were up to 3.5 times as large, or of the other sign. From 24 to 36 Å, four of Al's then stayed within ±3%, though their dipoles still moved by 10 to 28%. One on Ir(110) varied by ±9% from 18 to 30 Å, one on Pb(100) by ±10% from 18 to 24 Å, and one on Pb(111) by ±13% from 18 to 36 Å. On wide terraces of Cu and Ag, a k-mesh 1.7 times as dense each way moved them by 1 to 3%. Relaxing in each method moved those on Cu, Ru, Mo and TiN(100) by at most 0.5%. None of 13 steps found a lower structure when shaken in a cell twice as long.", "step_energy_meV_per_period": {"r²SCAN+rVV10": 486, "PBEsol": 457, "RPBE": 390, "LDA": 459}, "step_energy_meV_per_ang": {"r²SCAN+rVV10": 178.1, "PBEsol": 168.5, "RPBE": 141.7, "LDA": 170.3}, "agreement": "The methods agree on its sign, and their range is 21% of their mean.", "changes_in_PBEsol's_energy_per_period_in_numerical_checks": {"a slab about 13 Å thick in place of 18": "+17 meV (4%)", "a k-mesh about 1.25 times as coarse each way": "-6 meV (1%)", "the two flat slabs of the nearest thicknesses in place of the line through all": "-1 meV (0%)"}, "trial_with_spin": "In r²SCAN+rVV10, on the relaxation's k-mesh and begun with 1 μB on each transition-metal atom, the thinner slab kept no moment over 0.05 μB.", "vicinal_face's_surface_energy_J_per_m2": {"r²SCAN+rVV10": 3.539, "PBEsol": 3.309, "RPBE": 2.787, "LDA": 3.406}, "vicinal_face's_work_function_eV": {"r²SCAN+rVV10": 4.49, "PBEsol": 4.47, "RPBE": 4.21, "LDA": 4.67}, "step_dipole_debye_per_period": {"r²SCAN+rVV10": 0.169, "PBEsol": 0.156, "RPBE": 0.15, "LDA": 0.151}, "change_in_PBEsol's_dipole_on_the_thinner_slab": "+0.006 debye (4%)", "in_PBEsol": {"missing_neighbours_per_period_beyond_the_terraces'": 2.0, "estimate_from_the_terrace's_energy_and_square_roots_of_neighbour_counts_meV_per_period": 752, "fall_in_the_step's_energy_by_relaxation_meV_per_period": 172, "slab": {"face": "(5 4 -1)", "atoms": {"Mo": 37}, "thickness_in_the_terrace's_layers": 8.2, "cell_ang": [[2.709, 0.0, 0.0], [0.0, 11.704, 0.0], [0.0, 0.0, 29.4]], "upper_face's_atoms_that_lack_neighbours": ["Mo at 0.02 9.95 23.20; 8 neighbours; moved by +0.02 -0.08 -0.19; bonds -2.9%; d centre -2.19 eV", "Mo at 1.83 7.50 22.79; 10 neighbours; moved by +0.02 -0.02 -0.11; bonds -1.8%; d centre -2.41 eV", "Mo at 0.89 5.04 22.34; 10 neighbours; moved by -0.01 +0.02 -0.08; bonds -1.2%; d centre -2.31 eV", "Mo at 0.03 2.52 21.86; 10 neighbours; moved by +0.03 +0.01 -0.08; bonds -1.2%; d centre -2.32 eV", "Mo at 1.82 0.02 21.50; 12 neighbours; moved by +0.02 +0.02 +0.05; bonds -0.4%; d centre -2.51 eV"]}}, "terrace's_surface_energy_J_per_m2": {"r²SCAN+rVV10": 3.357, "PBEsol": 3.135, "RPBE": 2.643, "LDA": 3.23}, "terrace's_work_function_eV": {"r²SCAN+rVV10": 4.69, "PBEsol": 4.66, "RPBE": 4.38, "LDA": 4.85}, "bulk_lattices_ang": {"r²SCAN+rVV10": {"a": 3.149}, "PBEsol": {"a": 3.128}, "RPBE": {"a": 3.174}, "LDA": {"a": 3.113}}, "run_times": ["r²SCAN+rVV10 fit of a bulk lattice, in VASP (1 atoms): 108 s on 16 vCPUs (AMD EPYC).", "PBEsol fit of a bulk lattice, in VASP (1 atoms): 34 s on 16 vCPUs (AMD EPYC).", "RPBE fit of a bulk lattice, in VASP (1 atoms): 27 s on 16 vCPUs (Intel Xeon).", "LDA fit of a bulk lattice, in VASP (1 atoms): 26 s on 16 vCPUs (Intel Xeon).", "PBEsol relaxation of a slab, in VASP (37 atoms): 1,126 s on 32 vCPUs (AMD EPYC).", "r²SCAN+rVV10 single point of a slab, in VASP (37 atoms): 3,729 s on 32 vCPUs (AMD EPYC).", "PBEsol relaxation of a slab, in VASP, 10 runs (4 to 26 atoms): 90 to 2,325 s each on 16 vCPUs (AMD EPYC).", "r²SCAN+rVV10 single point of a slab, in VASP, 10 runs (4 to 26 atoms): 275 to 2,699 s each on 16 vCPUs (AMD EPYC).", "PBEsol single point of a slab, in VASP, 2 runs (37 atoms): 1,353 to 2,081 s each on 32 vCPUs (AMD EPYC).", "PBEsol single point of a slab, in VASP, 10 runs (4 to 26 atoms): 87 to 1,060 s each on 16 vCPUs (AMD EPYC, Intel Xeon).", "RPBE single point of a slab, in VASP (37 atoms): 1,319 s on 32 vCPUs (Intel Xeon).", "RPBE single point of a slab, in VASP, 9 runs (4 to 12 atoms): 123 to 1,213 s each on 16 vCPUs (AMD EPYC, Intel Xeon).", "LDA single point of a slab, in VASP (37 atoms): 2,820 s on 32 vCPUs (AMD EPYC).", "LDA single point of a slab, in VASP, 9 runs (4 to 12 atoms): 108 to 1,365 s each on 16 vCPUs (AMD EPYC, Intel Xeon)."]}